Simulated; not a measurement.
{"formula": "SrNi2Al9", "space_group": "P6/mmm", "property": "surface energy and work function", "of": {"face": "(1 0 -1 0)", "termination": "half a plane of SrAl, with 2 Al at 1.45 Å beneath it as cut"}, "method": {"name": "r²SCAN on a slab", "program": "dft", "known_error": "In our r²SCAN tests, work functions were 0.2 eV too low on average and up to 0.7 (37 faces of 16 crystals), and five elements' mean surface energies within 21% of measurement; compounds' are untested."}, "notes": ["The slab has no spin, so any moment that Ni would take up at the face is left out.", "The surface stress is rough: in our test on one face of a metal, it went from 0.8 to 1.9 N/m with the mesh and the thickness.", "The cut leaves half of one plane on each side, and a face that ends in a whole plane can have very different values.", "The cut breaks 19.5 Al–Al (2.82 to 2.90 Å), 19.5 Sr–Al (3.50 Å), 3.2 Ni–Al (2.27 Å) and 3.2 Sr–Sr (3.91 Å) bonds per nm², for the two new faces together.", "The slab is bare and stoichiometric. A learned potential (PET-OMat) chose its cut and starting positions, from which r²SCAN relaxed it. A reconstruction may have been missed, and no other thickness was tried."], "structure": {"cell": {"a": 7.873, "c": 3.911}, "sites": [["Sr", "1a", 0, 0, 0], ["Ni", "2c", "1/3", "2/3", 0], ["Al", "3f", 0.5, 0, 0], ["Al", "6m", 0.2128, 0.4256, 0.5]], "relaxed_in": "r²SCAN", "starting_structure": "a calculated one from the Materials Project", "slab": {"atoms": 48, "thickness_A": 13.6, "surface_cell": {"a": 7.82, "b": 7.87, "gamma": 90.0}}}, "values": {"surface_energy_J_per_m2": 1.08, "work_function_eV": 3.56, "tensile_surface_stress_averaged_over_directions_N_per_m": 1.4, "outer_atoms_move_out_from_slab_middle_A": {"Sr": -0.15, "Al": 0.08}}, "ground_state": {"method": "r²SCAN", "program": "dft", "energy_above_hull_meV_per_atom": 0, "magnetic_order": "none"}, "notes_on_the_results": {"notes": ["Another cut of this face gives 1.11 J/m², as the mean of its two sides."]}, "run_times": {"this_property": ["The learned potential PET-OMat, first guess at the structure, which DFT may not use (12 atoms): 8 s on 4 vCPUs (AMD EPYC).", "The learned potential PET-OMat, screening and relaxations of candidate slabs, 3 runs (at most 112 atoms): from 57 s (1 face) to 3.0 min (9 faces) on 16 vCPUs, summing to 5.1 min.", "r²SCAN relaxation in a fixed cell, 5 runs (cell with vacuum): from 32 s (24 atoms, 50 k-points, 5 steps) to 62 s (36 atoms, 30 k-points, 5 steps) on 16 vCPUs (AMD EPYC), summing to 3.8 min.", "r²SCAN single point, 8 runs: from 19 s (12 atoms, 980 k-points) to 60 s (36 atoms, 56 k-points, cell with vacuum) on 16 vCPUs (AMD EPYC), summing to 4.8 min.", "r²SCAN single point (12 atoms, 952 k-points): 42 s on 4 vCPUs (AMD EPYC).", "Together these used 3.7 vCPU-hours.", "These runs were for 5 cuts of its faces together."]}}